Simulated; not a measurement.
{"formula": "YBiO4", "space_group": "C2/c", "property": "electronic permittivity and Born charges", "method": {"name": "HSE06 perturbation theory, with the ions held, on the structure from r²SCAN", "program": "dft", "known_error": "In our tests of HSE06 on 19 crystals without moments, the electronic permittivity was typically 2% from the measured one, and at worst 35% too low."}, "notes": ["The indices and the reflectance, at normal incidence, hold well below the gap and above the vibrations, and the polarisability is by Clausius and Mossotti's relation. A single permittivity is a mean over directions, and the single index and the reflectance follow from the mean electronic permittivity. The principal indices are listed lowest first, and the birefringence is their spread.", "Tensors have x along a and y in the plane of a and b, and a Born tensor is that of the atom at its site's listed position, with a row for each direction of the field. An element's sites are numbered in the structure's order.", "The structure's stability wasn't tested in HSE06.", "The values leave out spin–orbit coupling.", "The remaining notes are on the crystal's structure and ground state.", "The gap in r²SCAN is typically 20 to 30% too narrow, by our tests."], "caution": "Some of these results are doubtful; see the notes after them.", "structure": {"cell": {"a": 7.219, "b": 11.115, "c": 5.237, "beta": 131.11}, "sites": [["Y", "4e", 0, 0.1352, 0.25], ["Bi", "4e", 0, 0.6035, 0.25], ["O", "8f", 0.1757, 0.2823, 0.6693], ["O", "8f", 0.2467, 0.472, 0.2342]], "relaxed_in": "r²SCAN", "starting_structure": "a calculated one from the Open Quantum Materials Database"}, "values": {"electronic_permittivity": 4.82, "refractive_index": 2.2, "principal_refractive_indices": [2.124, 2.165, 2.295], "birefringence": 0.17, "reflectance_below_the_gap": 0.14, "electronic_polarisability_Å3_per_formula_unit": 10.6, "electronic_permittivity_tensor": [[5.04, 0, -0.34], [0, 4.69, 0], [-0.34, 0, 4.74]], "born_charges_e": [{"site": "Y", "mean": 4.11, "tensor": [[4.37, 0, 0.04], [0, 3.73, 0], [0.53, 0, 4.21]]}, {"site": "Bi", "mean": 4.79, "tensor": [[4.83, 0, -0.39], [0, 5.09, 0], [-1.0, 0, 4.47]]}, {"site": "O1", "mean": -2.18, "tensor": [[-2.56, 0.18, 0.15], [0.36, -2.24, -0.47], [0.06, -0.24, -1.73]]}, {"site": "O2", "mean": -2.27, "tensor": [[-2.04, 0.2, 0.03], [0.2, -2.17, -0.06], [0.17, -0.17, -2.61]]}]}, "ground_state": {"method": "r²SCAN", "program": "dft", "energy_above_hull_meV_per_atom": 0, "magnetic_order": "none"}, "notes_on_the_results": {"notes": ["The field's k-mesh was a little too coarse. So the response is corrected by two thirds of the change that r²SCAN shows from that mesh to a converged one, since HSE06's electronic permittivity changed by about that share in our tests. Uncorrected, its mean is 4.77.", "Where the gap without exact exchange is narrow or closed, as it is here, HSE06's electronic permittivity can be far off. In our test on PbS, as HSE06 relaxed it, it was 24% too low."]}, "run_times": {"this_property": ["HSE06 single point (12 atoms, 48 k-points): 28 s on 16 vCPUs (AMD EPYC).", "HSE06 DFPT permittivity and Born charges with their ground state (12 atoms, 48 k-points): 7.7 min on 16 vCPUs (AMD EPYC).", "r²SCAN DFPT permittivity and Born charges with their ground state, 2 runs (12 atoms): 24 s (48 k-points) and 76 s (144 k-points, 288-point k-mesh for the field's response in a reduced basis) on 16 vCPUs (AMD EPYC).", "Together these used 2.6 vCPU-hours."]}}